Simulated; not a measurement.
{"formula": "La(SeO4)F", "space_group": "C2/m", "property": "infrared spectrum", "method": {"name": "r²SCAN, from the harmonic vibrations at Γ and the Born charges", "program": "dft", "known_error": "In our tests of r²SCAN on 200 measured infrared and Raman lines of 41 crystals, half of the frequencies were within 1.6% and nine in ten within 7%, soft ones worst, but no intensity was compared with a measurement."}, "notes": ["By symmetry, the optical modes are 13Ag + 8Bg, seen in Raman spectra alone; and 7Au + 11Bu, seen in infrared spectra alone.", "Only a few kinds of bond are examined in naming a mode's motion, so it may also stretch others.", "The lines are at their harmonic, transverse frequencies. Stability away from Γ wasn't calculated. Intensities are areas, averaged over directions and for a mole of the formula as it's written. A relative one has the largest as 100, and is null where symmetry forbids the line. Brackets give the direction of the field that is absorbed. Only the main shares of the kinetic energy are given.", "The remaining notes are on the crystal's structure and ground state.", "The gap in r²SCAN is typically 20 to 30% too narrow, by our tests."], "caution": "Some of these results are doubtful; see the notes after them.", "values": {"infrared_active_lines": 18, "strongest_line_cm-1": 790, "its_intensity_km_per_mol": 841, "total_intensity_km_per_mol": 3900, "highest_polar_longitudinal_frequency_cm-1": 994, "lines": [{"frequency_cm-1": 50, "symmetry": "Bg", "relative_intensity": null, "raman_active": true, "kinetic_energy": "F 80%, O 18%"}, {"frequency_cm-1": 66, "symmetry": "Au (∥ b)", "relative_intensity": 0, "raman_active": false, "kinetic_energy": "O 80%, F 18%", "motion": "turns SeO₄ groups"}, {"frequency_cm-1": 67, "symmetry": "Bg", "relative_intensity": null, "raman_active": true, "kinetic_energy": "O 41%, Se 38%, La 17%", "motion": "shifts SeO₄ groups"}, {"frequency_cm-1": 85, "symmetry": "Ag", "relative_intensity": null, "raman_active": true, "kinetic_energy": "La 63%, O 19%"}, {"frequency_cm-1": 110, "symmetry": "Bg", "relative_intensity": null, "raman_active": true, "kinetic_energy": "O 67%, La 30%", "motion": "turns SeO₄ groups"}, {"frequency_cm-1": 113, "symmetry": "Ag", "relative_intensity": null, "raman_active": true, "kinetic_energy": "O 46%, Se 42%", "motion": "shifts SeO₄ groups"}, {"frequency_cm-1": 116, "symmetry": "Au (∥ b)", "relative_intensity": 3, "raman_active": false, "kinetic_energy": "O 63%, La 16%"}, {"frequency_cm-1": 123, "symmetry": "Ag", "relative_intensity": null, "raman_active": true, "kinetic_energy": "O 70%, Se 19%", "motion": "turns SeO₄ groups"}, {"frequency_cm-1": 134, "symmetry": "Bg", "relative_intensity": null, "raman_active": true, "kinetic_energy": "O 56%, La 35%"}, {"frequency_cm-1": 138, "symmetry": "Bu (⊥ b)", "relative_intensity": 16, "raman_active": false, "kinetic_energy": "La 40%, O 35%, Se 22%"}, {"frequency_cm-1": 145, "symmetry": "Bu (⊥ b)", "relative_intensity": 17, "raman_active": false, "kinetic_energy": "La 38%, O 36%, Se 21%"}, {"frequency_cm-1": 145, "symmetry": "Au (∥ b)", "relative_intensity": 16, "raman_active": false, "kinetic_energy": "F 61%, La 23%, O 16%"}, {"frequency_cm-1": 167, "symmetry": "Ag", "relative_intensity": null, "raman_active": true, "kinetic_energy": "La 46%, O 28%, Se 25%"}, {"frequency_cm-1": 174, "symmetry": "Bu (⊥ b)", "relative_intensity": 5, "raman_active": false, "kinetic_energy": "O 87%", "motion": "turns SeO₄ groups"}, {"frequency_cm-1": 184, "symmetry": "Ag", "relative_intensity": null, "raman_active": true, "kinetic_energy": "La 61%, O 28%"}, {"frequency_cm-1": 213, "symmetry": "Bg", "relative_intensity": null, "raman_active": true, "kinetic_energy": "O 65%, Se 17%, La 15%", "motion": "stretches La–O"}, {"frequency_cm-1": 221, "symmetry": "Au (∥ b)", "relative_intensity": 13, "raman_active": false, "kinetic_energy": "O 70%", "motion": "turns SeO₄ groups"}, {"frequency_cm-1": 282, "symmetry": "Ag", "relative_intensity": null, "raman_active": true, "kinetic_energy": "F 92%", "motion": "stretches La–F"}, {"frequency_cm-1": 290, "symmetry": "Bu (⊥ b)", "relative_intensity": 24, "raman_active": false, "kinetic_energy": "F 79%, La 15%", "motion": "stretches La–F"}, {"frequency_cm-1": 301, "symmetry": "Bg", "relative_intensity": null, "raman_active": true, "kinetic_energy": "O 99%", "motion": "bends SeO₄ groups"}, {"frequency_cm-1": 310, "symmetry": "Au (∥ b)", "relative_intensity": 2, "raman_active": false, "kinetic_energy": "O 96%", "motion": "bends SeO₄ groups"}, {"frequency_cm-1": 315, "symmetry": "Bu (⊥ b)", "relative_intensity": 34, "raman_active": false, "kinetic_energy": "O 49%, F 42%", "motion": "stretches La–F"}, {"frequency_cm-1": 346, "symmetry": "Ag", "relative_intensity": null, "raman_active": true, "kinetic_energy": "O 95%", "motion": "bends SeO₄ groups"}, {"frequency_cm-1": 358, "symmetry": "Bu (⊥ b)", "relative_intensity": 17, "raman_active": false, "kinetic_energy": "O 44%, F 41%", "motion": "stretches La–F"}, {"frequency_cm-1": 367, "symmetry": "Ag", "relative_intensity": null, "raman_active": true, "kinetic_energy": "F 84%", "motion": "stretches La–F"}, {"frequency_cm-1": 382, "symmetry": "Au (∥ b)", "relative_intensity": 12, "raman_active": false, "kinetic_energy": "O 74%, Se 25%", "motion": "bends SeO₄ groups"}, {"frequency_cm-1": 391, "symmetry": "Bu (⊥ b)", "relative_intensity": 6, "raman_active": false, "kinetic_energy": "O 74%, Se 25%", "motion": "bends SeO₄ groups"}, {"frequency_cm-1": 395, "symmetry": "Bg", "relative_intensity": null, "raman_active": true, "kinetic_energy": "O 74%, Se 24%", "motion": "bends SeO₄ groups"}, {"frequency_cm-1": 414, "symmetry": "Ag", "relative_intensity": null, "raman_active": true, "kinetic_energy": "O 67%, Se 19%", "motion": "bends SeO₄ groups"}, {"frequency_cm-1": 456, "symmetry": "Ag", "relative_intensity": null, "raman_active": true, "kinetic_energy": "O 77%, Se 22%", "motion": "bends SeO₄ groups"}, {"frequency_cm-1": 462, "symmetry": "Bu (⊥ b)", "relative_intensity": 21, "raman_active": false, "kinetic_energy": "O 69%, Se 18%", "motion": "bends SeO₄ groups"}, {"frequency_cm-1": 790, "symmetry": "Au (∥ b)", "relative_intensity": 100, "raman_active": false, "kinetic_energy": "O 80%, Se 20%", "motion": "stretches Se–O antisymmetrically"}, {"frequency_cm-1": 812, "symmetry": "Bg", "relative_intensity": null, "raman_active": true, "kinetic_energy": "O 81%, Se 19%", "motion": "stretches Se–O antisymmetrically"}, {"frequency_cm-1": 837, "symmetry": "Bu (⊥ b)", "relative_intensity": 53, "raman_active": false, "kinetic_energy": "O 87%", "motion": "stretches Se–O"}, {"frequency_cm-1": 857, "symmetry": "Ag", "relative_intensity": null, "raman_active": true, "kinetic_energy": "O 88%", "motion": "stretches Se–O"}, {"frequency_cm-1": 906, "symmetry": "Ag", "relative_intensity": null, "raman_active": true, "kinetic_energy": "O 89%", "motion": "stretches Se–O"}, {"frequency_cm-1": 907, "symmetry": "Bu (⊥ b)", "relative_intensity": 42, "raman_active": false, "kinetic_energy": "O 93%", "motion": "stretches Se–O"}, {"frequency_cm-1": 915, "symmetry": "Ag", "relative_intensity": null, "raman_active": true, "kinetic_energy": "O 81%, Se 19%", "motion": "stretches Se–O antisymmetrically"}, {"frequency_cm-1": 931, "symmetry": "Bu (⊥ b)", "relative_intensity": 86, "raman_active": false, "kinetic_energy": "O 79%, Se 20%", "motion": "stretches Se–O antisymmetrically"}]}, "structure": {"cell": {"a": 9.522, "b": 7.518, "c": 6.933, "beta": 105.54}, "sites": [["La", "4i", 0.2081, 0, 0.1304], ["Se", "4i", 0.3503, 0, 0.726], ["O", "4i", 0.2475, 0, 0.4979], ["O", "4i", 0.4774, 0, 0.2639], ["O", "8j", 0.1898, 0.3291, 0.1462], ["F", "4i", 0.0257, 0, 0.827]], "relaxed_in": "r²SCAN", "starting_structure": "a calculated one from the Alexandria database"}, "ground_state": {"method": "r²SCAN", "program": "dft", "energy_above_hull_meV_per_atom": 17, "magnetic_order": "none"}, "notes_on_the_results": {"notes": ["The second strongest line, at 931 cm⁻¹, is 86% as strong as the strongest, so a small error could make them change places.", "The Born charges, as means over directions and each element's atoms, are 4.33 for La, 3.72 for Se, −1.68 for O and −1.35 for F. A line's dipole needn't follow from the mean Born charges, since their principal values run from −2.97 to −0.82 for O and from −2.33 to −0.71 for F."]}, "run_times": {"this_property": ["r²SCAN DFPT Γ-point phonons, permittivity and Born charges with their ground state (14 atoms, 45 k-points, further k-points of its own for the field's response): 59 s on 16 vCPUs (Intel Xeon)."]}}